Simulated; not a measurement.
{"material": "amorphous Si₂Y₂O₇ on monolayer WSe₂", "family": "amorphous insulators on monolayer channels", "design": {"channel": "WSe2", "host": "Y", "guest": "Si", "share": 0.5, "nitrogen": 0}, "what": "one cell of amorphous Si₂Y₂O₇", "formula": "Y20O70Si20", "method": "Quenched from the melt with the learned potential PET-MAD, which also gave the vibrations, and relaxed with its cell in r²SCAN (our DFT code). The gap with vibrations is from one snapshot, so its difference from the gap at rest is noisy. A gap is at Γ. It passes over one filled level for every 20 anions, and up to as many empty ones that are spread over fewer than ten atoms. The optical permittivity is from r²SCAN in VASP.", "check_against_measurements": {"summary": "This method failed its check, against 20 barriers for holes by photoemission on MoS₂ and WS₂ of one or more layers. A change of insulator was 1.31 eV off (root mean square), where 0.5 was allowed and predicting no change gives 1.28. The values were 1.0 eV off, and the worst, one each of TiO₂ and ZnO, 2.5 eV. Three changes of channel on silica were 0.95 eV off, against 0.57. Six conduction edges by internal photoemission were from 0.4 eV too low to 1.4 eV too high. These figures are from before hydrogen was tethered to the anions in the melt. The channel's gap, which the barrier for electrons subtracts, is unchecked, as are the density, the permittivity and the bonds.", "properties": {}}, "caveats": ["By our own rule, a cell is partly crystallised if its cations' strongest Bragg peak is over half a perfect crystal's. Glassy ones have 0.15 to 0.4 of it, and some lie between.", "The hybrid's gaps of these glasses can miss those of real films by about 2 eV either way. Silica's is 9.9 eV against a measured 8.9 (Afanas'ev and Stesmans, 2000)."], "quench_ps": 13.8, "partly_crystallised": false, "density_g_cm3": 3.679, "optical_permittivity_zz": 2.918, "gap_ev": {"r2scan": 5.022, "hse06": 6.106, "dielectric_dependent_pbe0": 7.747, "dielectric_dependent_pbe0_with_vibrations": 7.405}, "cations": {"Si": {"anions_around": 4.0, "median_bond_angstrom": 1.628}, "Y": {"anions_around": 6.4, "median_bond_angstrom": 2.303}}, "largest_force_left_ev_angstrom": 0.046, "structure_from_learned_potential": {"lattice_angstrom": [[11.641, 0.0, 0.0], [0.0, 11.641, 0.0], [0.0, 0.0, 11.641]], "sites_fractional": [["Y", 0.6011, 0.2966, 0.5007], ["O", 0.8774, 0.1366, 0.1923], ["O", 0.5028, 0.2643, 0.3336], ["Y", 0.7511, 0.7146, 0.7845], ["Si", 0.8671, 0.095, 0.0571], ["Y", 0.7466, 0.4939, 0.2969], ["O", 0.8932, 0.4196, 0.1301], ["Si", 0.9959, 0.5128, 0.1202], ["Si", 0.2168, 0.2668, 0.3042], ["O", 0.8887, 0.4359, 0.41], ["Si", 0.5332, 0.6119, 0.1696], ["O", 0.2094, 0.2244, 0.1653], ["O", 0.4806, 0.1831, 0.7241], ["Si", 0.096, 0.9488, 0.008], ["Si", 0.0679, 0.291, 0.681], ["Si", 0.4438, 0.0853, 0.6294], ["O", 0.7423, 0.0294, 0.0554], ["O", 0.9927, 0.3685, 0.5929], ["Si", 0.5175, 0.8882, 0.8003], ["O", 0.2445, 0.5047, 0.6609], ["O", 0.2604, 0.6245, 0.3168], ["O", 0.8934, 0.8521, 0.2392], ["O", 0.7778, 0.4472, 0.8415], ["Y", 0.196, 0.4796, 0.8578], ["O", 0.4479, 0.7689, 0.7753], ["O", 0.5274, 0.1118, 0.5198], ["Si", 0.9771, 0.4772, 0.5078], ["O", 0.197, 0.2899, 0.6161], ["O", 0.6035, 0.0969, 0.242], ["O", 0.8329, 0.6608, 0.3231], ["O", 0.2838, 0.1696, 0.3796], ["O", 0.0788, 0.9492, 0.5991], ["O", 0.495, 0.9629, 0.6791], ["O", 0.4741, 0.4901, 0.1961], ["Y", 0.7844, 0.7389, 0.1218], ["Y", 0.3864, 0.3425, 0.1075], ["O", 0.8152, 0.0281, 0.6417], ["O", 0.5629, 0.3559, 0.8488], ["O", 0.0409, 0.606, 0.7871], ["O", 0.0609, 0.7029, 0.3039], ["Si", 0.1305, 0.5801, 0.3242], ["O", 0.6706, 0.5912, 0.15], ["O", 0.1936, 0.8609, 0.4331], ["O", 0.3874, 0.1005, 0.1493], ["Y", 0.5901, 0.5871, 0.5772], ["Y", 0.15, 0.1123, 0.5094], ["O", 0.9502, 0.6429, 0.1091], ["O", 0.6555, 0.868, 0.7845], ["Y", 0.7611, 0.99, 0.2547], ["O", 0.0563, 0.4929, 0.9941], ["Si", 0.6036, 0.24, 0.2407], ["O", 0.4181, 0.628, 0.5376], ["O", 0.3469, 0.352, 0.7682], ["Si", 0.248, 0.0886, 0.1409], ["O", 0.2901, 0.3821, 0.2879], ["O", 0.9602, 0.8156, 0.457], ["Y", 0.6581, 0.9081, 0.5742], ["O", 0.0629, 0.3439, 0.8081], ["O", 0.489, 0.9574, 0.9139], ["O", 0.0932, 0.2682, 0.3651], ["O", 0.3451, 0.4651, 0.9754], ["O", 0.4191, 0.2169, 0.9455], ["O", 0.0889, 0.4962, 0.2216], ["Si", 0.3044, 0.3823, 0.6343], ["O", 0.7185, 0.3021, 0.289], ["O", 0.6411, 0.8444, 0.2117], ["O", 0.7589, 0.9966, 0.4382], ["O", 0.2662, 0.6506, 0.8437], ["O", 0.6975, 0.7301, 0.6], ["Si", 0.8319, 0.0882, 0.516], ["Y", 0.2269, 0.8217, 0.2509], ["Y", 0.5416, 0.0843, 0.037], ["Y", 0.9082, 0.2529, 0.3406], ["O", 0.5489, 0.8829, 0.4188], ["O", 0.8806, 0.1893, 0.9577], ["Si", 0.086, 0.8409, 0.5143], ["Y", 0.0241, 0.7172, 0.9438], ["O", 0.9224, 0.7802, 0.7158], ["Si", 0.9999, 0.6724, 0.6735], ["O", 0.4838, 0.6876, 0.0673], ["Si", 0.6527, 0.4412, 0.7844], ["O", 0.9707, 0.0007, 0.042], ["O", 0.6496, 0.4134, 0.6482], ["O", 0.0375, 0.1569, 0.679], ["Si", 0.5299, 0.8213, 0.296], ["Y", 0.4369, 0.6195, 0.9083], ["O", 0.4104, 0.8799, 0.2539], ["Si", 0.9317, 0.7564, 0.3327], ["O", 0.8392, 0.7483, 0.9445], ["O", 0.3144, 0.0681, 0.5929], ["O", 0.5691, 0.2704, 0.1104], ["O", 0.5998, 0.5748, 0.7907], ["O", 0.1955, 0.0471, 0.0173], ["O", 0.4041, 0.3763, 0.5404], ["O", 0.1268, 0.8304, 0.0766], ["Y", 0.2989, 0.691, 0.6613], ["O", 0.0733, 0.9019, 0.8774], ["O", 0.0958, 0.522, 0.4463], ["O", 0.9326, 0.5856, 0.5861], ["Y", 0.4362, 0.0627, 0.348], ["Y", 0.4047, 0.5048, 0.3795], ["Si", 0.4505, 0.2743, 0.8259], ["O", 0.7752, 0.2144, 0.4982], ["O", 0.5147, 0.6795, 0.2956], ["O", 0.112, 0.7277, 0.6016], ["Y", 0.9708, 0.9862, 0.7404], ["O", 0.9568, 0.1029, 0.4548], ["O", 0.2014, 0.0039, 0.2377], ["O", 0.6048, 0.4815, 0.4222], ["Y", 0.9134, 0.3652, 0.9339]]}, "structure_after_r2scan": {"lattice_angstrom": [[11.447, -0.031, 0.138], [-0.031, 11.734, 0.126], [0.138, 0.126, 11.628]], "sites_fractional": [["Y", 0.5966, 0.2972, 0.5026], ["O", 0.8865, 0.1314, 0.1944], ["O", 0.5049, 0.2634, 0.3317], ["Y", 0.7534, 0.6985, 0.7912], ["Si", 0.8709, 0.1015, 0.0576], ["Y", 0.749, 0.4944, 0.2868], ["O", 0.8835, 0.4345, 0.1335], ["Si", 0.9964, 0.5177, 0.1201], ["Si", 0.2195, 0.2646, 0.3031], ["O", 0.8862, 0.4345, 0.4077], ["Si", 0.5374, 0.6166, 0.1647], ["O", 0.2134, 0.2232, 0.1647], ["O", 0.4883, 0.1832, 0.7222], ["Si", 0.1041, 0.9532, 0.9997], ["Si", 0.058, 0.2895, 0.6844], ["Si", 0.444, 0.0848, 0.6336], ["O", 0.7486, 0.0282, 0.0582], ["O", 0.9825, 0.3652, 0.5943], ["Si", 0.5114, 0.8867, 0.8051], ["O", 0.2493, 0.5041, 0.6698], ["O", 0.264, 0.6217, 0.3113], ["O", 0.9012, 0.8533, 0.2383], ["O", 0.7663, 0.4756, 0.8384], ["Y", 0.1927, 0.4705, 0.86], ["O", 0.4261, 0.7775, 0.7817], ["O", 0.5216, 0.1116, 0.5172], ["Si", 0.9727, 0.4738, 0.5065], ["O", 0.1904, 0.2943, 0.6186], ["O", 0.6095, 0.0974, 0.2442], ["O", 0.8314, 0.6618, 0.3227], ["O", 0.2836, 0.1657, 0.3796], ["O", 0.0764, 0.9468, 0.5977], ["O", 0.5002, 0.9646, 0.683], ["O", 0.4834, 0.4914, 0.191], ["Y", 0.796, 0.7492, 0.1134], ["Y", 0.395, 0.3435, 0.1056], ["O", 0.8107, 0.0246, 0.6471], ["O", 0.5649, 0.3513, 0.8481], ["O", 0.0267, 0.5982, 0.7837], ["O", 0.0631, 0.7009, 0.3058], ["Si", 0.1316, 0.5782, 0.3236], ["O", 0.6771, 0.6027, 0.1395], ["O", 0.1968, 0.8589, 0.432], ["O", 0.392, 0.0978, 0.1521], ["Y", 0.5923, 0.588, 0.5677], ["Y", 0.1489, 0.1146, 0.5173], ["O", 0.9632, 0.6498, 0.1036], ["O", 0.6468, 0.8477, 0.7896], ["Y", 0.766, 0.9876, 0.2599], ["O", 0.0554, 0.4866, 0.9956], ["Si", 0.6094, 0.2391, 0.2394], ["O", 0.4158, 0.6283, 0.5358], ["O", 0.3442, 0.342, 0.7696], ["Si", 0.2507, 0.0886, 0.1395], ["O", 0.2953, 0.3789, 0.2843], ["O", 0.959, 0.8149, 0.4562], ["Y", 0.6629, 0.8963, 0.5803], ["O", 0.051, 0.3437, 0.8098], ["O", 0.4906, 0.9591, 0.9171], ["O", 0.0943, 0.2701, 0.3659], ["O", 0.3446, 0.4639, 0.9732], ["O", 0.4216, 0.2125, 0.9477], ["O", 0.0873, 0.4971, 0.2223], ["Si", 0.3028, 0.3807, 0.638], ["O", 0.7245, 0.3023, 0.2845], ["O", 0.6457, 0.8463, 0.2107], ["O", 0.7579, 0.997, 0.443], ["O", 0.2405, 0.6514, 0.8565], ["O", 0.7048, 0.7218, 0.606], ["Si", 0.8279, 0.0877, 0.5213], ["Y", 0.2292, 0.8233, 0.2493], ["Y", 0.5479, 0.0823, 0.0383], ["Y", 0.9085, 0.2514, 0.3429], ["O", 0.5585, 0.8662, 0.4255], ["O", 0.869, 0.209, 0.9705], ["Si", 0.0854, 0.8401, 0.5138], ["Y", 0.0474, 0.717, 0.9349], ["O", 0.9201, 0.7784, 0.7085], ["Si", 0.9938, 0.6676, 0.669], ["O", 0.4778, 0.6921, 0.0674], ["Si", 0.6415, 0.4492, 0.7812], ["O", 0.977, 0.015, 0.0187], ["O", 0.6477, 0.4188, 0.6462], ["O", 0.0311, 0.1551, 0.6848], ["Si", 0.5351, 0.8182, 0.2995], ["Y", 0.4211, 0.6277, 0.9126], ["O", 0.4152, 0.8812, 0.2623], ["Si", 0.9324, 0.7555, 0.3331], ["O", 0.852, 0.7531, 0.9366], ["O", 0.3095, 0.0717, 0.6097], ["O", 0.577, 0.2685, 0.1081], ["O", 0.5748, 0.5746, 0.7856], ["O", 0.2048, 0.0511, 0.0135], ["O", 0.4022, 0.3762, 0.5399], ["O", 0.1311, 0.8374, 0.0739], ["Y", 0.2968, 0.6893, 0.661], ["O", 0.0884, 0.9018, 0.8708], ["O", 0.0978, 0.5166, 0.4467], ["O", 0.9283, 0.5833, 0.5806], ["Y", 0.4386, 0.0629, 0.3481], ["Y", 0.4061, 0.5036, 0.3758], ["Si", 0.4521, 0.269, 0.8256], ["O", 0.7702, 0.2124, 0.5021], ["O", 0.5179, 0.6777, 0.2927], ["O", 0.1111, 0.7246, 0.5993], ["Y", 0.9672, 0.9777, 0.7441], ["O", 0.9564, 0.1044, 0.4604], ["O", 0.198, 0.0028, 0.2351], ["O", 0.6038, 0.4786, 0.4173], ["Y", 0.8991, 0.3809, 0.9343]]}, "run_times": ["r²SCAN and HSE06 on the channel in our DFT code, 2 runs (3 to 12 atoms): 24 to 45 s each on 16 vCPUs (AMD EPYC, Intel Xeon).", "melt, quench and vibrations of the glass with PET-MAD, 6 runs (110 atoms): 1,613 to 2,934 s each on 4 vCPUs (AMD EPYC).", "r²SCAN relaxation of the glass in our DFT code, 6 runs (110 atoms): 93 to 789 s each on 16 vCPUs (AMD EPYC, Intel Xeon).", "levels of the glass in our DFT code, once with HSE06 and twice with dielectric-dependent PBE0, 6 runs (110 atoms): 239 to 396 s each on 16 vCPUs (AMD EPYC, Intel Xeon).", "melt and quench of the film with PET-MAD, 16 runs (144 atoms): 1,553 to 2,821 s each on 4 vCPUs (AMD EPYC).", "relaxation of the sheet on the film with PET-MAD and D3, 16 runs (180 atoms): 412 to 850 s each on 4 vCPUs (AMD EPYC).", "r²SCAN+rVV10 relaxation of the stack in our DFT code, 16 runs (180 atoms): 55 to 160 s each on 16 vCPUs (AMD EPYC, Intel Xeon)."]}